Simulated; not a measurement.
{"formula": "VF5", "space_group": "Pnma", "property": "lattice thermal conductivity", "of": {"temperature_K": 600}, "method": {"name": "the phonons' Boltzmann equation with three-phonon, four-phonon and isotope scattering, and wave-like tunnelling between branches, on forces from r²SCAN+rVV10", "program": "The DFT code, phono3py 4.13 and FourPhonon 1.3, with our own scripts for the force constants", "known_error": "In our tests near 300 K, some in PBEsol, crystals that were too anharmonic for this method or had imaginary modes came out at 0.3 to 4 times the measured value."}, "notes": ["An element's sites are numbered in the order in which the structure lists them.", "Wavevectors q are in the reciprocal axes of the conventional cell.", "The remaining notes are on the crystal's structure and ground state.", "The gap of a halide in r²SCAN+rVV10 is typically 25 to 35% too narrow, by our tests."], "caution": "Some of these results are doubtful; see the notes after them.", "values": {"conductivity_W_per_m_K": null}, "structure": {"cell": {"a": 7.327, "b": 5.378, "c": 15.786}, "sites": [["V", "4c", 0.045, 0.25, 0.1419], ["V", "4c", 0.1016, 0.25, 0.6206], ["F", "4c", 0.0152, 0.25, 0.7223], ["F", "4c", 0.0244, 0.25, 0.2509], ["F", "4c", 0.1507, 0.25, 0.0439], ["F", "4c", 0.2578, 0.25, 0.538], ["F", "8d", 0.0307, 0.5141, 0.4167], ["F", "8d", 0.1035, 0.5144, 0.8777], ["F", "8d", 0.233, 0.5007, 0.1686]], "relaxed_in": "r²SCAN+rVV10", "starting_structure": "a measured one from the Crystallography Open Database"}, "ground_state": {"method": "r²SCAN+rVV10", "program": "dft", "energy_above_hull_meV_per_atom": 0, "magnetic_order": "none"}, "notes_on_the_results": {"notes": ["The conductivity isn't settled, since at 600 K the calculated widths of its phonons are on average 45.3% of their frequencies, counting none as over 100%, and we trust this perturbation theory only up to 8%. Without four-phonon scattering, whose calculated rates are unsure once they are so high, the mean width would be 18.2%. The fitted force constants give no imaginary phonon.", "Much of the heat would pass by tunnelling between modes, which this method overestimates in a crystal of weakly bound layers, chains or molecules. The solution itself came to 1.72 W/(m K), as a mean over directions. That and the figures below may be far off, and count as no values. In our tests, crystals that were too anharmonic mostly came out at 0.4 to 0.9 times their measured conductivities, but CuI at 4 times. The force constants were fitted to the forces in 36 randomly displaced supercells, with Born charges found by perturbation theory with r²SCAN.", "By direction, the solution came to 1.47 W/(m K) along a, 1.54 along b and 2.16 along c. The lowest isn't settled, since much of it is tunnelling between modes, which this method overestimates across weakly bound layers or chains. The middle principal value, 1.54, may be too high, since 93% of it is tunnelling between modes, which this method overestimates across weakly bound chains or molecules.", "The heat capacity is 2.96 MJ/(m³ K). In displacements as large as classical thermal motion's, the cubic forces are 24% of the harmonic ones. The strongest bonds set that figure, which says little of a loosely held atom. Over all the modes, most of which carry little heat, the phonons' widths are on average 45.3% of their frequencies, and would be 18.2% without four-phonon scattering. Four-phonon collisions make 55% of the scattering of those that carry the heat.", "Half of the heat is carried by phonons below 223 cm⁻¹, and nine tenths below 494, in a spectrum that reaches 847 and whose widest gap runs from 521 to 675. Half is carried by free paths of over 0.11 nm, in modes that hold 8.4% of the heat capacity. Half is carried by phonons that are faster than 1.4 km/s, and half by those that live longer than 0.09 ps. These medians follow whichever modes still carry the heat, so more scattering can raise them.", "By frequency, in steps of 100 cm⁻¹ from zero, the shares of the heat are 26, 15, 37, 3, 8, 1, 1 and 5%, with 2% above 800. By branch, counted from the lowest at each wavevector, the first 6 carry 2, 1, 2, 0, 2 and 2%, and the other 138 together 91%.", "These are the 8 modes with the largest shares of the heat on this mesh of 105 wavevectors, each with its number of equivalent wavevectors, its frequency, speed and lifetime, and their joint share: branch 68 at q = (0, 1/7, 1/3), ×4, 258 cm⁻¹, 4.6 km/s, 0.09 ps, 1.1%; branch 59 at q = (1/5, 2/7, 1/3), ×8, 224 cm⁻¹, 2.8 km/s, 0.09 ps, 0.8%; branch 7 at q = (1/5, 1/7, 1/3), ×8, 33 cm⁻¹, 1.9 km/s, 0.16 ps, 0.8%; branch 59 at q = (2/5, 2/7, 1/3), ×8, 213 cm⁻¹, 2.3 km/s, 0.11 ps, 0.7%; branch 60 at q = (1/5, 2/7, 1/3), ×8, 233 cm⁻¹, 2.6 km/s, 0.09 ps, 0.7%; branch 55 at q = (0, 1/7, 1/3), ×4, 206 cm⁻¹, 3.7 km/s, 0.08 ps, 0.6%; branch 3 at q = (1/5, 0, 0), ×2, 12 cm⁻¹, 1.3 km/s, 0.72 ps, 0.6%; branch 5 at q = (2/5, 1/7, 0), ×4, 35 cm⁻¹, 1.9 km/s, 0.26 ps, 0.6%. The modes nearest Γ also stand for the longer waves that the mesh misses, so their shares, and those of the lowest frequencies, depend on the mesh. The four-phonon rates are sampled at random, so the lifetime and share of a mode that is scattered mostly that way can be far off.", "It would be 10% higher without four-phonon scattering, the same with one isotope of each element, and the same by relaxation times, which treat every collision as resisting the flow. Tunnelling between modes gives 97% of it, or 1.7 W/(m K), which is left out of the shares of the heat above. In grains of 100 nm, whose walls scatter every phonon, it is 1.72 W/(m K), or 100% as much. That includes 1.7 W/(m K) of tunnelling, which was calculated again with the walls' scattering added to the modes' widths. Of the heat in those grains, tunnelling aside, half is carried below 223 cm⁻¹ and nine tenths below 494, and the lowest three branches carry 4%. Tunnelling isn't calculated again for the mean values without four-phonon scattering and with one isotope of each element, but is held at 1.7 W/(m K).", "By the fitted force constants, the lowest optical mode at Γ is 17 cm⁻¹, moving the atoms mostly along b, with 75% of its kinetic energy on F (32% on F5 and 21% on F6) and 25% on V (14% on V2 and 11% on V1); and the lowest mode of the waves that double the cell, at q = (0, 0, 1/2), is 10 cm⁻¹, moving the atoms mostly along b, with 72% of its kinetic energy on F (25% on F5 and 18% on F6) and 28% on V (15% on V2 and 13% on V1). Under 40 cm⁻¹ the fit can be off by tens of cm⁻¹, and can hide a weak instability. A mode can be low because its atoms are heavy, so these shares needn't show which atom is held most loosely.", "At 600 K its phonons are strongly damped. Heat then also shifts their frequencies, which is left out, and can change the value by a third or more.", "In its harmonic spectrum, by frozen waves, a mode at Γ or on the zone's boundary is too soft, beside the calculation's noise, to be sure of its frequency or that it's real.", "The remaining notes are on the crystal's structure and ground state.", "Its volume ends 9% smaller than in the measured structure from which it began. The calculation leaves out thermal and zero-point expansion."]}, "run_times": {"this_property": ["Drawing of randomly displaced supercells: 4 s on 4 vCPUs (AMD EPYC).", "r²SCAN+rVV10 single point, 40 runs: from 13 s (144 atoms, 2 k-points) to 65 s (240 atoms, 4 k-points) on 16 vCPUs (AMD EPYC), summing to 18 min.", "r²SCAN DFPT permittivity and Born charges with their ground state (48 atoms, 18 k-points, further k-points of its own for the field's response): 53 s on 16 vCPUs (AMD EPYC).", "phono3py and FourPhonon, phonon Boltzmann transport with three-phonon scattering and randomly sampled four-phonon processes, after a fit of force constants to given forces (48 atoms, 105 three-phonon q-points): 15 min on 16 vCPUs (AMD EPYC).", "Together these used 8.9 vCPU-hours."]}}